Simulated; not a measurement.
{"formula": "PtSi3P2", "space_group": "P1", "property": "Seebeck coefficient against doping and temperature", "of": {"carriers": "electrons"}, "method": {"name": "Boltzmann equation at a constant relaxation time, on HSE06's bands with spin–orbit coupling, as our own script fitted them to its levels and r²SCAN's", "program": "The DFT code and BoltzTraP2 26.3.1", "known_error": "In our tests on 16 doped crystals with gaps under 1 eV in r²SCAN, it missed 66 measured coefficients by 20 μV/K in the median, and nine in ten by under 70. Our checks add no k-points between the lines that a note describes, so a value can occasionally be off by several times what they show, above all where many bands cross near an edge, as in a supercell."}, "notes": ["Each mass is that of one parabolic band with as many electrons and the same conductivity or Seebeck coefficient. Those are of the electrons alone, and count the undoped crystal's own among them.", "The values without an axis are for grains of all orientations side by side. In so low a symmetry the axes are the conductivity's principal ones, which are found anew at each doping and temperature.", "While one sign of carrier conducts, the coefficient depends on how the relaxation time changes with energy, and not on its length. The second set of values has scattering in proportion to the density of states, which in doped crystals missed measurements by more, nearly always falling short, and sometimes had the wrong sign.", "Doping only moves the Fermi level in the static crystal's bands, which is crude at 10²¹ per cm³. Phonon drag and polarons are left out, and whether the crystal can be so doped or so heated isn't calculated."], "caution": "Some of these results are doubtful; see the notes after them.", "values": {"net_doping_per_cm3": [1e+18, 1e+19, 1e+20, 1e+21], "seebeck_coefficient_microvolt_per_K": {"300 K": [-365, -181, -59, -45], "600 K": [-471, -279, -133, -81], "900 K": [-550, -366, -205, -106]}, "seebeck_coefficient_with_scattering_by_density_of_states_microvolt_per_K": {"300 K": [-313, -134, -22, -9], "600 K": [-403, -211, -50, -5], "900 K": [-456, -264, -88, -6]}, "seebeck_coefficient_by_axis_microvolt_per_K": {"best conducting": {"300 K": [-369, -185, -62, -44], "600 K": [-473, -280, -124, -70], "900 K": [-544, -353, -184, -90]}, "second": {"300 K": [-357, -172, -48, -51], "600 K": [-451, -258, -101, -98], "900 K": [-503, -328, -185, -130]}, "third": {"300 K": [-370, -184, -78, -30], "600 K": [-548, -363, -272, -58], "900 K": [-692, -516, -312, -85]}}, "conductivity_over_relaxation_time_1e18_per_ohm_m_s": {"300 K": [0.11, 1.1, 9.4, 70], "600 K": [0.1, 0.99, 8.9, 66], "900 K": [0.091, 0.89, 8.2, 61]}, "conductivity_over_relaxation_time_by_axis_1e18_per_ohm_m_s": {"best conducting": {"300 K": [0.2, 2.0, 19, 100], "600 K": [0.19, 1.9, 17, 94], "900 K": [0.17, 1.7, 15, 86]}, "second": {"300 K": [0.11, 1.0, 7.7, 88], "600 K": [0.09, 0.87, 6.7, 82], "900 K": [0.072, 0.68, 5.6, 75]}, "third": {"300 K": [0.018, 0.17, 1.6, 21], "600 K": [0.02, 0.2, 2.6, 21], "900 K": [0.032, 0.32, 4.0, 21]}}, "undoped_seebeck_coefficient_microvolt_per_K": {"600 K": -208, "900 K": -177}, "undoped_seebeck_coefficient_with_scattering_by_density_of_states_microvolt_per_K": {"600 K": -584, "900 K": -442}, "undoped_seebeck_coefficient_by_axis_microvolt_per_K": {"best conducting": {"600 K": -570, "900 K": -419}, "second": {"600 K": 109, "900 K": 129}, "third": {"600 K": 238, "900 K": -123}}, "undoped_conductivity_over_relaxation_time_1e18_per_ohm_m_s": {"600 K": 0.00027, "900 K": 0.014}, "undoped_conductivity_over_relaxation_time_by_axis_1e18_per_ohm_m_s": {"best conducting": {"600 K": 0.0004, "900 K": 0.021}, "second": {"600 K": 0.00033, "900 K": 0.016}, "third": {"600 K": 9.1e-05, "900 K": 0.0062}}, "undoped_carriers_of_each_sign_per_cm3": {"600 K": 1700000000000000.0, "900 K": 1e+17}, "fermi_level_above_the_conduction_band_bottom_eV": {"300 K": [-0.04, 0.03, 0.19, 0.45], "600 K": [-0.15, -0.02, 0.16, 0.44], "900 K": [-0.28, -0.1, 0.11, 0.41]}, "conductivity_mass_in_electron_masses": {"300 K": [0.26, 0.27, 0.3, 0.4], "600 K": [0.28, 0.29, 0.32, 0.43], "900 K": [0.31, 0.32, 0.35, 0.47]}, "seebeck_mass_in_electron_masses": {"300 K": [0.37, 0.38, 0.43, 1.5], "600 K": [0.42, 0.43, 0.56, 1.4], "900 K": [0.56, 0.57, 0.72, 1.3]}, "highest_power_factor_over_relaxation_time_1e10_W_per_m_K2_s": {"300 K": 16, "600 K": 44, "900 K": 70}, "doping_at_that_power_factor_per_cm3": {"300 K": 7e+20, "600 K": 8e+20, "900 K": 8e+20}, "seebeck_coefficient_at_that_power_factor_microvolt_per_K": {"300 K": -55, "600 K": -90, "900 K": -118}, "with_a_coefficient_of_at_least_100_microvolt_per_K": {"highest_power_factor_over_relaxation_time_1e10_W_per_m_K2_s": {"300 K": 3.8, "600 K": 42}, "doping_at_that_power_factor_per_cm3": {"300 K": 3e+19, "600 K": 6e+20}, "seebeck_coefficient_at_that_power_factor_microvolt_per_K": {"300 K": -121, "600 K": -100}}, "gap_of_these_bands_eV": 1.0}, "structure": {"cell": {"a": 4.868, "b": 5.502, "c": 8.104, "alpha": 91.51, "beta": 93.48, "gamma": 108.03}, "sites": [["Pt", "1a", 0, 0, 0], ["Pt", "1a", 0.1471, 0.283, 0.442], ["Si", "1a", 0.2045, 0.7375, 0.8379], ["Si", "1a", 0.3245, 0.0389, 0.2457], ["Si", "1a", 0.5012, 0.3092, 0.6743], ["Si", "1a", 0.7083, 0.6155, 0.1107], ["Si", "1a", 0.8134, 0.2471, 0.1961], ["Si", "1a", 0.8156, 0.8932, 0.5152], ["P", "1a", 0.339, 0.403, 0.9203], ["P", "1a", 0.4431, 0.682, 0.3273], ["P", "1a", 0.6423, 0.9778, 0.7593], ["P", "1a", 0.9427, 0.5554, 0.6046]], "relaxed_in": "r²SCAN", "starting_structure": "a calculated one from the Materials Project"}, "ground_state": {"method": "r²SCAN", "program": "dft", "energy_above_hull_meV_per_atom": 0, "magnetic_order": "none"}, "notes_on_the_results": {"notes": ["The bands are r²SCAN's, corrected by a fit to HSE06's own levels at 55 k-points. Near the edges the fit misses a point that is left out of it by about 4 meV, on average.", "The bands have a gap of 1.00 eV, against a gap of 0.69 eV in r²SCAN with spin–orbit coupling.", "Within 0.3 eV of their bottom, the conduction bands have minima at Γ (one valley) and at a point near k = (0.36, 0.03, −0.29) (2 valleys, with one spin, 0.30 eV higher). Here k is in the reciprocal axes of the conventional cell. Valleys with a barrier of under 15 meV between them count as one. Where the coupling parts the spins, a valley that is named for a point may lie beside it. Where two bands cross, the interpolation can make the crossing look like a valley.", "The sums count the calculated bands' states within 1.2 eV of the band edges, with BoltzTraP2's limit on the Fermi function's argument (fd._FD_XMAX) set to 60. For the second set, our script finds the mean squared velocity at each energy in bins of 0.005 meV, on up to eight randomly shifted k-meshes.", "BoltzTraP2 interpolated the bands from 2,580 k-points that symmetry leaves distinct, and misses further points near the edges by about 1 meV. The crystal's lattice planes lie up to 8.1 Å apart, so each k-point near a band edge was put on a line of 16 across the zone, at right angles to those planes. As a check, the sums were repeated with lines of half as many, and with a Fourier series that is smoother from one line to the next, each time with other random shifts. That changes the given tables of Seebeck coefficients and conductivities by 3% or less, with a coefficient's size taken as at least 86 μV/K and at most 500.", "The undoped crystal's own electrons and holes change the coefficient by 10 μV/K or more up to 10¹⁸ per cm³ at 900 K, and the second set's often at heavier doping and lower temperature too. Those values hang on the gap, and on giving electrons and holes the same relaxation time.", "The undoped values hang on the gap, and the coefficient above all on the assumption that electrons and holes have the same relaxation time. At 600 K they hold only for a perfect crystal, since a real one's defects can outnumber so few carriers. At 300 K so few carriers cross the gap that they aren't given.", "The highest power factor is sought among the dopings of 10¹⁷ to 10²¹ per cm³ that give the coefficient the carriers' own sign, and leave the Fermi level within 0.5 eV of the gap. At 300 and 600 K its coefficient is under 100 μV/K in size, so the carriers' own conduction of heat would leave a poor thermoelectric.", "The remaining notes are on the crystal's structure and ground state.", "At its size, the gap in r²SCAN is typically 20 to 40% too narrow, by our tests, and can be under half the real one."]}, "run_times": {"this_property": ["r²SCAN+SOC single point with band energies, 20 runs (12 atoms, 100 k-points): from 19 s (bands at 9 k-points) to 2.8 min (bands at 163 k-points) on 16 vCPUs, summing to 26 min.", "Gaussian-process model of a hybrid's correction to the bands, 3 runs: 2 to 3 s each on 4 vCPUs (AMD EPYC), summing to 7 s.", "HSE06+SOC single point with band energies, 2 runs (12 atoms, 24 k-points, light settings): 3.4 min (bands at 23 k-points) and 5.4 min (bands at 18 k-points) on 16 vCPUs (AMD EPYC).", "BoltzTraP2, band interpolation and Boltzmann transport, 3 runs (12 atoms, 12 bands): from 47 s (2,064 irreducible k-points) to 59 s (2,580 irreducible k-points) on 4 vCPUs, summing to 2.5 min.", "BoltzTraP2, band interpolation and search for valleys (12 atoms, 12 bands, 638 irreducible k-points): 9 s on 4 vCPUs (Intel Xeon).", "Together these used 9.3 vCPU-hours."]}}